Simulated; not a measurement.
{"formula": "AgCd3Zr3F20", "space_group": "P6_3/m", "property": "relaxed structure and formation energy", "method": {"name": "r²SCAN", "program": "dft", "known_error": "On oxides and halides in our tests, it missed measured formation enthalpies by 0.07 eV per atom and volumes by 1% on average. Its competing phases and elements may have used any of our builds. Put on one zero, their energies agreed within 0.13 meV per atom in nine of ten, but about one magnetic run in fifty ended in another state."}, "notes": ["A learned potential took the relaxation's first steps, and DFT finished it. No distortion of lower symmetry was looked for, except any that an order of spins or orbitals brings, so the crystal may be unstable against one.", "The hull is built from a list of measured and predicted phases of these elements, in the same method. Most of those were relaxed by a learned potential and then loosely by DFT, which in a few left the potential's cell as it was.", "In our tests the cohesive energies of 22 transition metals missed by 0.4 eV per atom on average, and a compound carries its elements' errors in proportion.", "A label such as F1 counts that element's sites, in the structure's order.", "The formation energy is relative to fcc Ag, hcp Cd, ω-Zr (lower in r²SCAN than its usual form) and F₂ molecules.", "Our list of phases has no other structure of this formula, so none was compared.", "r²SCAN can choose the wrong magnetic order, or give one to a crystal that really has none."], "caution": "Some of these results are doubtful; see the notes after them.", "structure": {"cell": {"a": 10.575, "c": 8.386}, "sites": [["Ag", "2a", 0, 0, 0.25], ["Cd", "6h", 0.1637, 0.4339, 0.25], ["Zr", "6h", 0.4146, 0.2774, 0.25], ["F", "2b", 0, 0, 0], ["F", "2c", "1/3", "2/3", 0.25], ["F", "6h", 0.0356, 0.8013, 0.25], ["F", "6h", 0.0606, 0.5873, 0.25], ["F", "6h", 0.2797, 0.0551, 0.25], ["F", "6h", 0.5499, 0.1835, 0.25], ["F", "12i", 0.1443, 0.4246, 0.5118]], "relaxed_in": "r²SCAN", "before_relaxation": {"source": "a measured one from the Crystallography Open Database", "space_group": "P6_3/m", "cell": {"a": 10.52, "c": 8.286}, "sites": [["Ag", "2a", 0, 0, 0.25], ["Cd", "6h", 0.1618, 0.4344, 0.25], ["Zr", "6h", 0.4158, 0.2782, 0.25], ["F", "2b", 0, 0, 0], ["F", "2c", "1/3", "2/3", 0.25], ["F", "6h", 0.0355, 0.8003, 0.25], ["F", "6h", 0.0591, 0.5857, 0.25], ["F", "6h", 0.2797, 0.054, 0.25], ["F", "6h", 0.55, 0.1841, 0.25], ["F", "12i", 0.1456, 0.4252, 0.5115]]}}, "values": {"formation_energy_eV_per_atom": -3.22, "energy_above_hull_meV_per_atom": 14, "cohesive_energy_eV_per_atom": 4.73, "band_gap_eV": 0.95, "gap_is_direct": true, "least_direct_gap_eV": 0.95, "density_g_per_cm3": 4.49, "volume_Å3_per_atom": 15.04, "magnetic_order": "antiferromagnetic", "kind_of_order_is_decided_in_this_method": true, "net_moment_μB_per_formula_unit": 0.0, "dimensions_of_bonding": 3, "is_polar": false, "nearest_neighbours_Å": {"Zr–F": 2.0, "Ag–F": 2.1, "Cd–F": 2.2}, "neighbours": {"Ag": "8 F (2 at 2.10, 3 at 2.31 and 3 at 2.71 Å) [distorted AgF₈ hexagonal bipyramid]", "Cd": "7 F at 2.20 to 2.45 Å [distorted CdF₇ pentagonal bipyramid]", "Zr": "7 F at 2.00 to 2.11 Å [ZrF₇ pentagonal bipyramid]", "F1": "2 Ag at 2.10 Å (180° apart)", "F2": "3 Cd at 2.20 Å", "F3": "1 Zr at 2.09 Å, 1 Ag at 2.31 Å and 1 Cd at 2.32 Å", "F4": "1 Zr at 2.08 Å and 2 Cd at 2.36 and 2.45 Å", "F5": "1 Zr at 2.05 Å, 1 Cd at 2.27 Å (Zr–F–Cd 145°) and 1 Ag at 2.71 Å", "F6": "2 Zr at 2.11 Å (168° apart)", "F7": "1 Zr at 2.00 Å and 1 Cd at 2.20 Å (Zr–F–Cd 177°)"}, "shortest_distances_of_other_pairs_Å": {"Cd–Zr": 3.76, "Cd–Cd": 3.82, "Ag–Zr": 3.87}, "lowest_mixture_of_other_formulas": [{"formula": "Cd5Zr3F22", "space_group": "P2_12_12", "share_of_atoms": 0.667, "formation_energy_eV_per_atom": -3.281, "structure_is_by_analogy": true}, {"formula": "ZrF4", "space_group": "P2_1/c", "share_of_atoms": 0.222, "formation_energy_eV_per_atom": -4.045, "structure_is_from": "the Materials Project"}, {"formula": "AgF2", "space_group": "Pbca", "share_of_atoms": 0.111, "formation_energy_eV_per_atom": -1.328, "structure_is_from": "the Materials Project"}], "energy_above_that_mixture_meV_per_atom": 14}, "measured": ["Measured at an unlisted temperature: a = 10.520 Å and c = 8.286 Å (Graudejus and Müller, Zeitschrift für anorganische und allgemeine Chemie, 1996; COD 1509182). The relaxed volume is 2.3% larger. In the measured cell, the relaxed fractional coordinates put every atom within 0.03 Å of its measured place.", "Measured: volume 14.71 Å³/atom (diffraction)."], "notes_on_the_results": {"notes": ["Through its 8 F, Ag shares edges with 3 Cd and 3 Zr, and corners with 2 Ag. Through its 7 F, Cd shares edges with 1 Ag, 2 Cd and 1 Zr, and corners with 4 Zr. Through its 7 F, Zr shares edges with 1 Ag and 1 Cd, and corners with 4 Cd and 2 Zr.", "The relaxed crystal is itself among the listed phases, one from the Materials Project, and the Materials Project or the COD lists a sample in its space group.", "The band gap is direct, at A. The valence bands are as high at H, to within 0.01 eV.", "Without a U, the gap in r²SCAN of a compound with moments on an open d shell can be several times too narrow."]}, "run_times": {"relaxation_and_ground_state": ["The learned potential PET-MAD, first guess at the structure, which DFT may not use (54 atoms): 15 s on 4 vCPUs (Intel Xeon).", "r²SCAN single point, 17 runs: from 18 s (54 atoms, 96 k-points) to 3.1 min (108 atoms, 32 k-points, spin-polarised, light settings) on 16 vCPUs (Intel Xeon), summing to 14 min.", "r²SCAN relaxation, 3 runs (54 atoms): from 29 s (36 k-points, 5 steps) to 70 s (80 k-points, spin-polarised, 4 steps) on 16 vCPUs (Intel Xeon), summing to 2.2 min.", "r²SCAN single point with band energies, 2 runs (54 atoms, 80 k-points, spin-polarised): 72 s (bands at 10 k-points) and 1.9 min (bands at 32 k-points) on 16 vCPUs (Intel Xeon).", "Together these used 5.2 vCPU-hours."]}}